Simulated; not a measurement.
{"fragment": "AlH(N(CH3)2)2", "formula": "AlC4H13N2", "face": "RuAl(110)", "about": "Part of a network of reactions for the thermal atomic layer deposition of RuAl on itself. The slab was cut from the crystal at rev-vdW-DF2's lattice (a = 2.993 Å), and is 6.3 Å thick, with its lowest 50% of atoms held and Al and Ru outermost. In rev-vdW-DF2 its surface energy is 42% above that of the lowest face that was tried, (100), at chemical potentials midway between those of the film's equilibria with its two neighbouring solids. In rev-vdW-DF2's tests of this slab with Cl, CO and an adatom, a finer k-mesh than the energies' moved an energy of adsorption by up to 0.007 eV (0.4%), a wider cell (where the site was the same) by 0.01 eV (0.6%), and more held layers by 0.05 eV (2.7%), where the percentages are of those energies' mean size. The clean slab has no moment in rev-vdW-DF2, but r²SCAN+rVV10 has a magnetic state that is 1 meV an atom lower, which isn't used.", "method": "Plane-wave PAW DFT. rev-vdW-DF2 made the structures and vibrations, from starts that learned potentials proposed, and r²SCAN+rVV10, optB88-vdW and RPBE are single points on those structures. optB88-vdW is close kin to rev-vdW-DF2, so their agreement shows little, and RPBE has no dispersion, so it binds large fragments too weakly. A star marks what is adsorbed. Each fragment is alone in its cell on a clean face, where a film that grows is crowded and rough. Energies are electronic, with no zero-point energy unless they say so. The slab is Al32Ru32, with its lowest 32 atoms held, in a cell of 1.01 nm² by 25 Å, with a dipole correction. Its k-mesh is 2×2 shifted for structures and 3×3 for energies, which are extrapolated from a Gaussian smearing of 0.2 eV. Each energy had a search for lower electronic states. rev-vdW-DF2's also tested for a magnet, and the other methods have spin only where it found one. Free molecules and solids were relaxed in rev-vdW-DF2 too, in cells and meshes of their own, and each method has one cutoff for them and the slab. Atoms count as bonded within 1.22 times the sum of their covalent radii plus 0.1 Å, and hollows of different stacking aren't told apart. Wavenumbers are with the slab held still, so by the reduced mass the stretch of a bond to one of its atoms is too low, by up to about half where that atom is much the lighter.", "search": "The learned potential PET-MAD relaxed 112 starts, which were made by docking it at random sites. It then tried 96 changes to the lowest. Another learned potential relaxed 144 more starts. DFT relaxed 5 of the proposed structures.", "known_errors": ["Against 9 binding energies of H, O and small molecules on Ru, Rh and Ir, derived from measurements, the mean absolute error was 0.33 eV (29% of the mean size) in rev-vdW-DF2, 0.49 (43%) in r²SCAN+rVV10, 0.33 (29%) in optB88-vdW and 0.29 (25%) in RPBE. In rev-vdW-DF2, all of them were too strong. RPBE's error is mostly that of NH₃ and two alkanes, which it binds too weakly or not at all. In rev-vdW-DF2, 7 differences between them of over 0.2 eV (0.61 on average) were 25% off, and 100% had the right sign. So rev-vdW-DF2 missed our pass mark (0.2 eV and 25%, with differences under 50% off and 85% right in sign). Trends between faces are barely tested. No measured case had a halogen, a precursor or a large ligand, or was on Mo or a compound.", "In all 26 whole reactions that were checked against tabulated enthalpies (of metal halides, carbonyls and RuO₄), all four methods put the way from the gaseous precursor to the film too far uphill, by a mean 1.6 to 1.9 eV a molecule (47% to 57% of the mean size). Their spread doesn't show this error, and how it's shared among the steps is unknown.", "A random 75 early fragments were searched again, about three times as hard and from another seed. In rev-vdW-DF2 that found a state over 0.1 eV lower (3% of a mean formation energy) in 6 of them, by at most 0.8 eV. The larger ones among them had had about 50 to 65 starts on PET-MAD, where later ones have 112."], "first_starts_that_became_something_else_on_PET-MAD": {"Al(N(CH3)2)2* + H*": 14}, "adsorption_energy_eV": {"reaction": "AlH(N(CH3)2)2(g) → AlH(N(CH3)2)2*", "rev-vdW-DF2": -3.48, "r²SCAN+rVV10": -3.92, "optB88-vdW": -3.4, "RPBE": -1.77, "range": "2.15 eV, 68% of their mean size (0.52 eV without RPBE)", "signs": "agree"}, "formation_energy_eV": {"reaction": "Al(solid) + 4 CH4(g) + 2 NH3(g) → AlH(N(CH3)2)2* + 4.5 H2(g)", "rev-vdW-DF2": 0.17, "r²SCAN+rVV10": 0.3, "optB88-vdW": -0.02, "RPBE": 2.78, "range": "2.80 eV, 343% of their mean size (0.32 eV without RPBE)", "signs": "too near zero to tell"}, "desorption": {"about": "Whole, by detailed balance with an ideal gas, assuming that every collision sticks with no barrier, on 15 sites a nm². It may react sooner. The adsorbate's atoms vibrate harmonically on a rigid slab, with imaginary modes and those under 50 cm⁻¹ raised to that, which understates the entropy of what is loosely bound.", "°C": [200, 300, 400], "rev-vdW-DF2_zero_point_change_on_adsorbing_eV": -0.05, "free_energy_of_adsorption_at_10_Pa_eV": {"rev-vdW-DF2": [-2.02, -1.7, -1.39], "r²SCAN+rVV10": [-2.46, -2.14, -1.83], "optB88-vdW": [-1.93, -1.62, -1.31], "RPBE": [-0.31, 0.01, 0.32]}, "log10_rate_constant_per_s": {"rev-vdW-DF2": [-17.6, -11.1, -6.6], "r²SCAN+rVV10": [-22.3, -15.0, -9.9], "optB88-vdW": [-16.7, -10.4, -6.0], "RPBE": [0.6, 3.9, 6.2], "range": [22.9, 18.9, 16.1], "range_without_RPBE": [5.6, 4.6, 3.9]}}, "in_rev-vdW-DF2": {"bonded": "Al to 1 Al and 2 Ru; N to 1 Ru; H to 1 Ru", "bonds_to_the_slab_Å": {"Al1–Ru(s)": [2.5, 2.59], "Al1–Al(s)": [2.66], "N6–Ru(s)": [2.33], "H20–Ru(s)": [1.74]}, "own_bonds_Å": {"Al1–N6": 1.89, "C2–N6": 1.47, "N6–C7": 1.47, "C11–H12": 1.16, "Al1–N15": 1.87, "C11–N15": 1.44, "N15–C16": 1.43, "C16–H19": 1.17, "Al1–H20": 1.83}, "bader_charge_e": 0.26, "bader_charges_e": {"Al1": 2.12, "C2": 0.3, "N6": -1.28, "C7": 0.32, "C11": 0.35, "N15": -1.34, "C16": 0.36}, "work_function_eV": {"clean": 4.91, "with_it": 3.92}, "d_band_centre_of_the_bonded_atoms_when_clean_eV": -0.83, "largest_move_of_a_slab_atom_Å": 0.2, "wavenumbers_cm-1": "67 90 98 134 158 171 175 181 219 230 272 288 296 310 318 356 376 389 403 430 549 606 911 920 940 987 1011 1048 1055 1073 1105 1123 1143 1199 1205 1295 1318 1323 1359 1381 1406 1408 1416 1424 1429 1442 1450 1496 2178 2297 2853 2872 2907 2919 2923 2931 2961 3014 3036 3059", "poses_and_their_eV_above_it_on_the_structures_mesh": [["Al to 1 Al and 2 Ru; N to 1 Ru; H to 1 Ru", 0.0], ["Al to 1 Al and 2 Ru; N to 1 Ru; H to 1 Ru", 0.17], ["Al to 2 Al and 2 Ru; N to 1 Al; H to 1 Ru", 0.26]], "structure_Å": "Al1 0.00 0.00 2.06; C2 1.29 -2.38 2.96; H3 1.32 -2.30 4.06; H4 2.15 -1.82 2.55; H5 1.42 -3.44 2.68; N6 0.01 -1.85 2.45; C7 -1.07 -2.56 3.16; H8 -0.98 -3.65 2.99; H9 -2.05 -2.25 2.78; H10 -1.01 -2.37 4.25; C11 -2.63 0.61 3.09; H12 -3.17 0.76 2.07; H13 -2.74 -0.45 3.34; H14 -3.20 1.22 3.81; N15 -1.25 1.02 3.01; C16 -1.14 2.44 2.93; H17 -1.73 2.95 3.72; H18 -0.10 2.79 2.94; H19 -1.60 2.86 1.93; H20 1.58 0.90 1.87; Al(s) -1.26 0.79 -0.15; Ru(s) -0.40 -1.72 0.16; Ru(s) 1.37 0.83 0.14"}, "run_times": ["a search for a fragment's poses with the learned potential PET-MAD (84 atoms): 534 s on 16 vCPUs (AMD EPYC).", "relaxations with a learned potential, and not DFT (84 atoms): 36 s on one shared H100.", "rev-vdW-DF2 relaxation of a slab, 6 runs (64 to 84 atoms): 22 to 219 s each on 16 vCPUs (AMD EPYC, Intel Xeon).", "rev-vdW-DF2 single point on a slab, with a search for lower electronic states, 3 runs (64 to 84 atoms): 15 to 615 s each on 16 vCPUs (AMD EPYC, Intel Xeon).", "r²SCAN+rVV10 single point on a slab, with a search for lower electronic states, 2 runs (64 to 84 atoms): 113 to 202 s each on 16 vCPUs (AMD EPYC, Intel Xeon).", "optB88-vdW single point on a slab, with a search for lower electronic states, 2 runs (64 to 84 atoms): 29 to 32 s each on 16 vCPUs (AMD EPYC).", "RPBE single point on a slab, with a search for lower electronic states, 2 runs (64 to 84 atoms): 24 to 43 s each on 16 vCPUs (AMD EPYC).", "rev-vdW-DF2 force constants of an adsorbate by finite differences in the DFT code, 4 runs (84 atoms): 354 to 1,193 s each on 16 vCPUs (AMD EPYC, Intel Xeon)."]}